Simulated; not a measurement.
{"formula": "Ba3TeS2", "space_group": "P-3m1", "property": "surface energy and band edges", "of": {"face": "(1 0 -1 1)", "termination": "half a plane of Ba, with S at 0.67 Å, Ba at 1.35 Å and Te at 1.90 Å beneath it as cut"}, "method": {"name": "r²SCAN+rVV10 on a slab, with HSE06 for the band edges that are marked so", "program": "dft", "known_error": "In our tests on ten faces, ionisation energies were on average 0.4 eV off in HSE06 and 0.8 in r²SCAN, and up to 1.1 and 1.7 too low (MgO), and seven faces' affinities 0.3 and 0.4 eV off on average, and up to 0.9 and 1.2; the surface energy is untested."}, "notes": ["The cut leaves half of one plane on each side, and a face that ends in a whole plane can have very different values.", "The cut breaks 8.8 Ba–S (3.23 Å) and 3.5 Ba–Te (3.44 Å) bonds per nm², for the two new faces together.", "The slab is bare and stoichiometric. A learned potential (PET-OMat) chose its cut and starting positions, from which r²SCAN+rVV10 relaxed it, with its middle held. A reconstruction may have been missed.", "The remaining notes are on the crystal's structure and ground state.", "The gap in r²SCAN+rVV10 is typically 20 to 30% too narrow, by our tests.", "With spin–orbit coupling a gap in r²SCAN+rVV10 is usually too narrow, so it needn't be nearer the real one than the gap without."], "structure": {"cell": {"a": 4.654, "c": 11.467}, "sites": [["Ba", "1a", 0, 0, 0], ["Ba", "2d", "1/3", "2/3", 0.3124], ["Te", "1b", 0, 0, 0.5], ["S", "2d", "1/3", "2/3", 0.8436]], "relaxed_in": "r²SCAN+rVV10", "starting_structure": "a calculated one from the Open Quantum Materials Database", "slab": {"atoms": 72, "thickness_A": 22.8, "surface_cell": {"a": 9.31, "b": 12.38, "gamma": 79.2}}}, "values": {"surface_energy_J_per_m2": 0.61, "ionisation_energy_eV": 3.88, "electron_affinity_eV": 2.07, "ionisation_energy_hse06_eV": 4.1, "electron_affinity_hse06_eV": 1.82, "gap_at_face_eV": 1.82, "tensile_surface_stress_averaged_over_directions_N_per_m": 0.1, "outer_atoms_move_out_from_slab_middle_A": {"Ba": -0.27}}, "ground_state": {"method": "r²SCAN+rVV10", "program": "dft", "energy_above_hull_meV_per_atom": 27, "magnetic_order": "none"}, "notes_on_the_results": {"notes": ["The values leave out spin–orbit coupling, which takes the crystal's gap from 1.82 to 1.59 eV, and can move both band edges.", "Another cut of this face gives 0.61 J/m²."]}, "run_times": {"this_property": ["The learned potential PET-OMat, first guess at the structure, which DFT may not use (6 atoms): 11 s on 4 vCPUs (AMD EPYC).", "The learned potential PET-OMat, screening and relaxations of candidate slabs, 3 runs (at most 128 atoms): from 34 s (1 face) to 2.7 min (14 faces) on 16 vCPUs, summing to 4.0 min.", "r²SCAN+rVV10 relaxation in a fixed cell, 10 runs (cell with vacuum): from 31 s (24 atoms, 8 k-points, 5 steps) to 1.7 min (72 atoms, 4 k-points, 5 steps) on 16 vCPUs, summing to 11 min.", "r²SCAN+rVV10 single point, 13 runs (cell with vacuum): from 19 s (24 atoms, 10 k-points) to 85 s (72 atoms, 6 k-points) on 16 vCPUs (Intel Xeon), summing to 9.9 min.", "r²SCAN+rVV10 single point, 6 runs: from 11 s (6 atoms, 60 k-points) to 45 s (24 atoms, 6 k-points, cell with vacuum) on 4 vCPUs (Intel Xeon), summing to 2.3 min.", "r²SCAN+rVV10 single point with band energies, 5 runs (cell with vacuum): from 63 s (36 atoms, 10 k-points, bands at 18 k-points) to 3.0 min (72 atoms, 6 k-points, bands at 14 k-points) on 16 vCPUs (Intel Xeon), summing to 11 min.", "r²SCAN+rVV10 single point with band energies (6 atoms, 50 k-points, bands at 1 k-point): 7 s on 4 vCPUs (Intel Xeon).", "HSE06 single point with band energies (6 atoms, 50 k-points, bands at 1 k-point): 14 s on 16 vCPUs (Intel Xeon).", "HSE06 single point, 5 runs (cell with vacuum): from 43 s (24 atoms, 6 k-points) to 3.8 min (48 atoms, 4 k-points) on 16 vCPUs (Intel Xeon), summing to 9.3 min.", "Together these used 12 vCPU-hours.", "These runs were for 5 cuts of its faces together."]}}